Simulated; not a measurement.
{"formula": "MnAg3Au4", "space_group": "I4/mmm", "property": "optical response and colour of a metal", "method": {"name": "r²SCAN", "program": "dft", "known_error": "In our tests on 21 metals, its reflectance near 633 nm missed the measured one by 4 percentage points in the median, but by 19 to 28 in copper, TiN and AuAl₂, and in an earlier test by 38 in VN."}, "notes": ["The spectrum is that of independent particles, without local fields or spin–orbit coupling. The free electrons' damping isn't calculated, but taken as 0.1 eV. The transitions between bands are smeared by 0.1 eV, and their lifetimes, which would smooth peaks and dips, are left out.", "A reflectance is a flat surface's at normal incidence, and the colour is that of its mirror reflection in daylight. They and ε are means over polarisations. The film is free-standing and has that mean ε, and the sunlight is AM1.5G. The sphere is far smaller than the wavelength, and a value for a range is a mean over photon energy.", "r²SCAN puts the filled d bands of Ag and Au too high, so any transitions from them begin too low, in a true metal by some tenths of an eV. These are the figures of the magnetic order that is given, and can change much with that order. The plasma energy and colour can be far off if the moments are false.", "The lowest plasmon is taken as the first energy at which ε₁ rises through zero with an ε₂ under 2, or under 5 if that zero is sharp.", "The remaining notes are on the crystal's structure and ground state.", "r²SCAN can give a metal moments that are too large, or that the real one lacks, and can choose the wrong order."], "values": {"unscreened_plasma_energy_of_free_electrons_eV": 7.54, "least_unscreened_plasma_energy_over_polarisations_eV": 6.78, "polarisation_of_plasmon_and_onset": "across c", "lowest_plasmon_eV": null, "interband_onset_eV": null, "reflectance_percent": {"450 nm": 50, "550 nm": 67, "633 nm": 78, "650 nm": 79}, "permittivity_at_633_nm": {"ε1": -13, "ε2": 7.7}, "interband_ε2": {"0.5 eV": 27, "0.75 eV": 22, "1 eV": 30, "1.25 eV": 20, "1.5 eV": 11, "2 eV": 6.9, "3 eV": 7.8, "5 eV": 4.7}, "plasmonic_quality_−ε1/ε2_at_633_nm": 1.7, "colour_CIELAB": {"L*": 86, "a*": 2, "b*": 15, "C*": 15}, "sunlight_absorbed_by_an_opaque_piece_percent": 24, "daylight_through_a_10_nm_film_percent": 42, "width_of_hyperbolic_range_eV": 0.0, "absorption_of_a_small_sphere_in_water_um2_per_um3": {"400 to 700 nm": 27, "700 to 1350 nm": 2.3}, "mean_interband_ε2_from_800_to_2500_nm": 22}, "structure": {"cell": {"a": 4.117, "c": 16.193}, "sites": [["Mn", "2a", 0, 0, 0], ["Ag", "2b", 0, 0, 0.5], ["Ag", "4e", 0, 0, 0.2511], ["Au", "8g", 0, 0.5, 0.1215]], "relaxed_in": "r²SCAN", "starting_structure": "a calculated one from the Alexandria database"}, "ground_state": {"method": "r²SCAN", "program": "dft", "energy_above_hull_meV_per_atom": 23, "magnetic_order": "ferromagnetic"}, "notes_on_the_results": {"notes": ["The free electrons' plasma energy is 7.54 eV (7.9 across c and 6.8 along c). The plasmon is given for light polarised across c, where the crystal conducts best. That polarisation's ε₁ first rises through zero at 6.97 eV, but with an ε₂ of 2.8 that is too damped to count as a plasmon. With such a loss a zero counts only if its width is under a fifth of its energy, and this one's width is 5.68 eV. That polarisation has no plasmon up to 24 eV.", "Up to 8 eV, the mean ε₂ of the transitions between bands has a local peak of 30 at 1.0 eV. For light polarised across c, the ε₂ of the transitions between bands is already over 1 at 0.3 eV, the lowest energy that is looked at, so no onset is given.", "At 633 nm, depending on the polarisation, it reflects 80% across c and 74% along c, a contrast of 6 points.", "The absorption of a small sphere of it in water has no strong, clear peak between 0.5 and 5 eV, but rises to 90 μm² per μm³ by 5 eV. The sphere's plasmon needs ε₁ near −3.5 and a small ε₂.", "From 6.69 eV to 6.97 eV, ε₁ is negative for one polarisation and positive for another. But to count as hyperbolic it has to be larger in size than ε₂ in both, and no such range is 0.05 eV wide. Within that stretch it comes nearest at 6.84 eV, where ε is −0.12 + 2.9i across c and 0.14 + 3.0i along c."]}, "run_times": {"this_property": ["r²SCAN single point with independent-particle optics (8 atoms, 800 k-points, 400-point k-mesh for the optics, 127 bands, k·p interpolation between the k-points, spin-polarised): 3.0 min on 4 vCPUs (Intel Xeon)."]}}